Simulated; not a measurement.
{"formula": "Rh2S3", "space_group": "Pbcn", "property": "Seebeck coefficient against doping and temperature", "of": {"carriers": "holes"}, "method": {"name": "Boltzmann equation at a constant relaxation time, on HSE06's bands with spin–orbit coupling, as our own script fitted them to its levels and r²SCAN's", "program": "The DFT code and BoltzTraP2 26.3.1", "known_error": "In our tests on 16 doped crystals with gaps under 1 eV in r²SCAN, it missed 66 measured coefficients by 20 μV/K in the median, and nine in ten by under 70."}, "notes": ["BoltzTraP2 interpolated the bands from 289 k-points that symmetry leaves distinct, and misses further points near the edges by about 1 meV.", "Each mass is that of one parabolic band with as many holes and the same conductivity or Seebeck coefficient. Those are of the holes alone, and count the undoped crystal's own among them.", "The values without an axis are for grains of all orientations side by side.", "While one sign of carrier conducts, the coefficient depends on how the relaxation time changes with energy, and not on its length. The second set of values has scattering in proportion to the density of states, which in doped crystals missed measurements by more, nearly always falling short, and sometimes had the wrong sign.", "Doping only moves the Fermi level in the static crystal's bands, which is crude at 10²¹ per cm³. Phonon drag and polarons are left out, and whether the crystal can be so doped or so heated isn't calculated."], "caution": "Some of these results are doubtful; see the notes after them.", "structure": {"cell": {"a": 8.514, "b": 6.005, "c": 6.163}, "sites": [["Rh", "8d", 0.1064, 0.2487, 0.0327], ["S", "4c", 0, 0.548, 0.25], ["S", "8d", 0.1515, 0.1092, 0.3935]], "relaxed_in": "r²SCAN", "starting_structure": "a measured one from the Crystallography Open Database"}, "values": {"net_doping_per_cm3": [1e+18, 1e+19, 1e+20, 1e+21], "seebeck_coefficient_microvolt_per_K": {"300 K": [433, 240, 90, 57], "600 K": [547, 352, 183, 105], "900 K": [592, 445, 264, 142]}, "seebeck_coefficient_with_scattering_by_density_of_states_microvolt_per_K": {"300 K": [374, 184, 36, 5], "600 K": [464, 268, 91, 13], "900 K": [522, 333, 146, 35]}, "seebeck_coefficient_by_axis_microvolt_per_K": {"a": {"300 K": [440, 249, 106, 73], "600 K": [584, 390, 226, 126], "900 K": [660, 496, 312, 163]}, "b": {"300 K": [428, 235, 84, 56], "600 K": [538, 342, 173, 102], "900 K": [574, 433, 253, 135]}, "c": {"300 K": [433, 240, 88, 46], "600 K": [540, 344, 171, 92], "900 K": [572, 429, 247, 131]}}, "conductivity_over_relaxation_time_1e18_per_ohm_m_s": {"300 K": [0.045, 0.44, 3.6, 22], "600 K": [0.036, 0.35, 3.1, 22], "900 K": [0.031, 0.29, 2.7, 21]}, "conductivity_over_relaxation_time_by_axis_1e18_per_ohm_m_s": {"a": {"300 K": [0.021, 0.21, 1.9, 21], "600 K": [0.02, 0.19, 1.9, 21], "900 K": [0.021, 0.2, 2.0, 20]}, "b": {"300 K": [0.042, 0.41, 3.1, 17], "600 K": [0.031, 0.31, 2.6, 17], "900 K": [0.026, 0.24, 2.2, 16]}, "c": {"300 K": [0.073, 0.71, 5.9, 28], "600 K": [0.057, 0.56, 4.9, 28], "900 K": [0.047, 0.43, 3.9, 27]}}, "undoped_seebeck_coefficient_microvolt_per_K": {"600 K": 342, "900 K": 175}, "undoped_seebeck_coefficient_with_scattering_by_density_of_states_microvolt_per_K": {"600 K": 919, "900 K": 593}, "undoped_seebeck_coefficient_by_axis_microvolt_per_K": {"a": {"600 K": 480, "900 K": 397}, "b": {"600 K": 318, "900 K": 115}, "c": {"600 K": 312, "900 K": 125}}, "undoped_conductivity_over_relaxation_time_1e18_per_ohm_m_s": {"600 K": 0.00014, "900 K": 0.011}, "undoped_conductivity_over_relaxation_time_by_axis_1e18_per_ohm_m_s": {"a": {"600 K": 7.3e-05, "900 K": 0.0062}, "b": {"600 K": 0.00013, "900 K": 0.0093}, "c": {"600 K": 0.00023, "900 K": 0.017}}, "undoped_carriers_of_each_sign_per_cm3": {"600 K": 2800000000000000.0, "900 K": 2.4e+17}, "fermi_level_below_the_valence_band_top_eV": {"300 K": [-0.07, 0.0, 0.1, 0.31], "600 K": [-0.2, -0.08, 0.07, 0.29], "900 K": [-0.36, -0.18, 0.01, 0.26]}, "conductivity_mass_in_electron_masses": {"300 K": [0.62, 0.64, 0.78, 1.3], "600 K": [0.78, 0.8, 0.9, 1.3], "900 K": [0.97, 0.98, 1.0, 1.3]}, "seebeck_mass_in_electron_masses": {"300 K": [0.62, 0.63, 0.69, 1.9], "600 K": [0.76, 0.77, 0.89, 1.9], "900 K": [1.1, 1.1, 1.2, 1.9]}, "highest_power_factor_over_relaxation_time_1e10_W_per_m_K2_s": {"300 K": 7.3, "600 K": 24, "900 K": 43}, "doping_at_that_power_factor_per_cm3": {"300 K": 1e+21, "600 K": 1e+21, "900 K": 1e+21}, "seebeck_coefficient_at_that_power_factor_microvolt_per_K": {"300 K": 57, "600 K": 105, "900 K": 142}, "with_a_coefficient_of_at_least_100_microvolt_per_K": {"highest_power_factor_over_relaxation_time_1e10_W_per_m_K2_s": {"300 K": 3.2}, "doping_at_that_power_factor_per_cm3": {"300 K": 4e+19}, "seebeck_coefficient_at_that_power_factor_microvolt_per_K": {"300 K": 144}}, "gap_of_these_bands_eV": 1.15}, "ground_state": {"method": "r²SCAN", "program": "dft", "energy_above_hull_meV_per_atom": 0, "magnetic_order": "none"}, "notes_on_the_results": {"notes": ["The bands are r²SCAN's, corrected by a fit to HSE06's own levels at 50 k-points. Near the edges the fit misses a point that is left out of it by about 16 meV, on average.", "The bands have a gap of 1.15 eV, against a gap of 0.45 eV in r²SCAN with spin–orbit coupling.", "Within 0.3 eV of their top, the valence bands have maxima at Γ (one valley) and at Γ (one valley, 0.25 eV lower). Near the conduction band's bottom the fit misses one of HSE06's own levels by 51 meV.", "The undoped crystal's own electrons and holes change the coefficient by 10 μV/K or more up to 10¹⁸ per cm³ at 900 K, and the second set's often at heavier doping and lower temperature too. Those values hang on the gap, and on giving electrons and holes the same relaxation time.", "The undoped values hang on the gap, and the coefficient above all on the assumption that electrons and holes have the same relaxation time. At 600 K they hold only for a perfect crystal, since a real one's defects can outnumber so few carriers. At 600 K the coefficient can be tens of μV/K off, since the sums count no state over 18 kT from the Fermi level. At 300 K the gap is too wide for the sums to give them.", "The highest power factor is sought among the dopings of 10¹⁷ to 10²¹ per cm³ that give the coefficient the carriers' own sign, and leave the Fermi level within 0.5 eV of the gap. At 300, 600 and 900 K it is still rising at one of those limits. At 300 K its coefficient is under 100 μV/K in size, so the carriers' own conduction of heat would leave a poor thermoelectric.", "The remaining notes are on the crystal's structure and ground state.", "In r²SCAN, a gap as narrow as this crystal's is often half the real one, or less."]}, "run_times": {"this_property": ["r²SCAN+SOC single point with band energies, 8 runs (20 atoms, 72 k-points): from 27 s (bands at 8 k-points) to 73 s (bands at 60 k-points) on 16 vCPUs (Intel Xeon), summing to 6.7 min.", "Gaussian-process model of a hybrid's correction to the bands, 4 runs: 1 to 2 s each on 4 vCPUs (AMD EPYC), summing to 6 s.", "HSE06+SOC single point with band energies, 7 runs (20 atoms, 18 k-points, bands at 6 k-points, light settings): 1.7 to 2.7 min each on 32 vCPUs (Intel Xeon), summing to 14 min.", "BoltzTraP2, band interpolation and Boltzmann transport (20 atoms, 15 bands, 289 irreducible k-points): 4 s on 4 vCPUs (AMD EPYC).", "BoltzTraP2, band interpolation and search for valleys (20 atoms, 15 bands, 289 irreducible k-points): 2 s on 4 vCPUs (AMD EPYC).", "Together these used 9.4 vCPU-hours."]}}